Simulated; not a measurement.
{"formula": "Cs4U3Mo3O20", "space_group": "P1", "property": "refractive index and optical absorption", "method": {"name": "r²SCAN by independent particles, moved to HSE06's gap, without excitons, local fields, phonons or spin–orbit coupling", "program": "dft", "known_error": "In our tests on 54 crystals with direct gaps over 1.2 eV, it missed the refractive index measured below the gap by 3% on average, while Abbe numbers were about a quarter too high, and absorption near the edge was often only half the measured."}, "notes": ["The onsets share the error of HSE06's gap.", "Coordinates of k are in the reciprocal axes of the conventional cell.", "The remaining notes are on the crystal's structure and ground state.", "Where empty 5f levels set the gap, that in r²SCAN can be far narrower than a hybrid functional's, and we haven't tested it against measurement.", "With spin–orbit coupling a gap in r²SCAN is usually too narrow, so it needn't be nearer the real one than the gap without."], "caution": "Some of these results are doubtful; see the notes after them.", "structure": {"cell": {"a": 7.633, "b": 7.928, "c": 9.792, "alpha": 79.46, "beta": 81.96, "gamma": 87.88}, "sites": [["Cs", "1a", 0, 0, 0], ["Cs", "1a", 0.0064, 0.5317, 0.7733], ["Cs", "1a", 0.2085, 0.4606, 0.2383], ["Cs", "1a", 0.8819, 0.0128, 0.48], ["U", "1a", 0.4981, 0.7667, 0.8788], ["U", "1a", 0.5039, 0.2787, 0.8893], ["U", "1a", 0.5351, 0.5974, 0.5327], ["Mo", "1a", 0.3751, 0.0925, 0.6117], ["Mo", "1a", 0.4361, 0.9431, 0.2331], ["Mo", "1a", 0.7227, 0.4713, 0.1724], ["O", "1a", 0.1501, 0.0977, 0.6688], ["O", "1a", 0.2081, 0.9353, 0.2774], ["O", "1a", 0.2651, 0.7122, 0.9249], ["O", "1a", 0.2712, 0.3235, 0.9421], ["O", "1a", 0.2995, 0.5994, 0.524], ["O", "1a", 0.387, 0.1261, 0.43], ["O", "1a", 0.4188, 0.0375, 0.8454], ["O", "1a", 0.4739, 0.8719, 0.6377], ["O", "1a", 0.4827, 0.7973, 0.114], ["O", "1a", 0.4897, 0.2866, 0.6333], ["O", "1a", 0.5085, 0.1439, 0.1289], ["O", "1a", 0.5221, 0.5465, 0.7619], ["O", "1a", 0.5686, 0.8458, 0.3652], ["O", "1a", 0.5768, 0.4776, 0.3325], ["O", "1a", 0.5969, 0.4878, 0.0239], ["O", "1a", 0.7331, 0.8158, 0.8362], ["O", "1a", 0.7382, 0.2353, 0.846], ["O", "1a", 0.7732, 0.6018, 0.5275], ["O", "1a", 0.8536, 0.2868, 0.1945], ["O", "1a", 0.8693, 0.6388, 0.1403]], "relaxed_in": "r²SCAN", "starting_structure": "a measured one from the Crystallography Open Database"}, "values": {"refractive_index_at_long_wavelengths": 1.86, "electronic_permittivity": 3.45, "refractive_index_at_589_nm": 1.9, "refractive_index_at_589_nm_by_polarisation": {"at 20° from c": 1.88, "at 23° from b": 1.89, "at 25° from a": 1.92}, "birefringence_at_long_wavelengths": 0.053, "birefringence_at_589_nm": 0.043, "abbe_number": 29, "onset_of_direct_absorption_at_1_per_μm_eV": 4.2, "onset_above_band_gap_eV": 0.01, "onset_of_direct_absorption_at_10_per_μm_eV": 4.68, "direct_absorption_at_589_nm_per_μm": 0, "efficiency_of_an_ideal_solar_cell_0.5_μm_thick_by_direct_absorption_percent": 0.0}, "ground_state": {"method": "r²SCAN", "program": "dft", "energy_above_hull_meV_per_atom": 0, "magnetic_order": "none"}, "notes_on_the_results": {"notes": ["Every transition is moved up by 1.77 eV, which makes the least direct gap 4.20 eV, as in HSE06. That is also its band gap, to within 0.02 eV.", "The transition across r²SCAN's least direct gap, at the zone-boundary point k = (0, 0, 0.5), is weak: its Kane energy 2|p|²/m is 0.04 eV, as a mean over polarisations. The first transition at that point whose mean Kane energy is 1 eV or more lies 2.80 eV higher.", "Some polarisation reaches 1 per μm at 4.20 eV, and at 4.63 eV all of them do, a spread of 0.43 eV. The first polarisation lies nearly perpendicular to the ab plane and the last perpendicular to the bc plane, 89° apart.", "Up to 11 eV, the mean ε₂, smoothed, has peaks of 1.8 at 5.4 eV, 3.0 at 6.8 eV, 3.6 at 9.0 eV and 3.1 at 10.2 eV.", "With an empty 5f shell, the real absorption can begin far under HSE06's gap. UO₃'s begins about 1 eV under it (Wei et al., Chem. Sci. 16, 6744, 2025), and uranyl salts absorb from 2.5 eV (Skrodzki et al., Sci. Rep. 8, 11629, 2018), though our HSE06 gives UO₂F₂ a gap of 5.0 eV. If p, d or f levels of uranium form a band edge, spin–orbit coupling mixes them, which can brighten a weak or forbidden transition, though not one that parity forbids, and can shrink the spread between polarisations. r²SCAN misplaces the f levels of uranium, so the transitions from or to them are unreliable.", "Spin–orbit coupling, which is left out, narrows the least direct gap by 0.49 eV, and may move the onsets by as much.", "A uranyl group also absorbs light from about 2.5 eV (Skrodzki et al., 2018, Sci. Rep. 8, 11629), by an excitation within the group, which a band gap leaves out."]}, "run_times": {"this_property": ["HSE06 single point with band energies (30 atoms, 18 k-points, bands at 7 k-points): 7.2 min on 32 vCPUs (AMD EPYC).", "r²SCAN single point with independent-particle optics, 2 runs (30 atoms, 32 k-points): 64 s (1 k-point for the optics, 98 empty bands) and 37 min (163 empty bands) on 16 vCPUs (AMD EPYC).", "Together these used 14 vCPU-hours."]}}